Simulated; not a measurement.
{"material": "amorphous B₀.₈Si₀.₂O₁.₆ on Si₃Ge", "family": "amorphous insulators on silicon, germanium and other cubic channels", "design": {"channel": "Si3Ge", "host": "B", "guest": "Si", "share": 0.2, "nitrogen": 0}, "what": "one periodic stack of amorphous B₀.₈Si₀.₂O₁.₆ and Si₃Ge(001), with two interfaces", "formula": "B44Ge24O104Si75", "method": "A stack is periodic, with two abrupt interfaces on Si₃Ge(001), and has no native oxide, interlayer, hydrogen or fixed charge. The insulator has just enough extra anions to take the electrons of the faces' cut bonds. The channel is an unstrained, ordered cell of eight atoms, and not a random alloy. The insulator was melted and quenched between the faces by the learned potential PET-MAD, with every mass set to 25 u, under restraints that keep the channel whole, its back bonds free of anions, the anions apart and the film unpolarised. Then r²SCAN relaxed it for up to about eight steps at one k-point, with the channel's inner planes held, and lined up the two sides by the potentials at their atoms. The insulator's edges are medians over 6 cells of the glass alone, which PET-MAD quenched and r²SCAN relaxed. They are from PBE0 with 1/ε∞ of exact exchange, in one snapshot of PET-MAD's zero-point and 300 K vibrations. The channel's edges are HSE06's at r²SCAN's lattice, with the valence edge raised as spin–orbit coupling raises r²SCAN's. The code is our DFT code, but for the channel's lattice and spin–orbit shift and the glass's ε∞, which are VASP's.", "check_against_measurements": {"summary": "This method failed its check, against internal photoemission from one group on 12 channels and photoemission from seven groups on silicon. Between channels, a change in the insulator's conduction edge over the channel's valence edge was 0.68 eV off (root mean square), where 0.5 was allowed and predicting no change gives 0.70. A change of insulator was 0.69 eV off for electrons, against 0.64, and 0.87 for holes, against 0.92. Without silica, both were about twice as far off as predicting no change. Against internal photoemission, the conduction edges of insulators other than silica lay 0.5 eV too low on silicon, on average, and 0.5 eV too high on germanium. Barriers for holes were 0.7 eV too high on average, and Al₂O₃'s and HfO₂'s on silicon 0.9 to 2.3 eV too high. Nine of the alloy channels weren't compared, SiGe among them. The channel's gap, which the barrier for electrons subtracts, is unchecked, as are the density, the permittivity and the bonds.", "properties": {}}, "caveats": ["The potential feels no long-range field, and it sets where the ions near the interface end up, and so the interface's dipole. Melting eight pairs again in r²SCAN moved their mean barriers by up to 0.7 eV, and the standard errors leave that out.", "A stack has a gap if r²SCAN gives it over 0.3 eV at its one k-point. The others are averaged in, and the mean is unsound if they are the majority.", "By our own rule, a cell is partly crystallised if its cations' strongest Bragg peak is over half a perfect crystal's. Glassy ones have 0.15 to 0.4 of it, and some lie between.", "The hybrid's gaps of these glasses can miss those of real films by about 2 eV either way. Silica's is 9.9 eV against a measured 8.9 (Afanas'ev and Stesmans, 2000)."], "this_stack": {"electron_barrier_ev": 5.171, "hole_barrier_ev": 4.297, "r2scan_gap_at_one_k_point_ev": 0.354}, "mean_of_all_stacks": {"electron_barrier_ev": 4.033, "hole_barrier_ev": 5.435, "percent_with_a_gap": 80.0}, "partly_crystallised": false, "strongest_bragg_peak_of_the_cations": 0.176, "mean_atom_of_the_channel_faces": {"bonds_to_insulator_anions": 1.938, "bonds_to_insulator_cations": 0.0, "bonds_along_the_face": 0.0, "share_with_under_four_bonds": 0.125}, "largest_force_left_ev_angstrom": 0.114, "quench_ps": 13.8, "structure_from_learned_potential": {"lattice_angstrom": [[10.99, 0.0, 0.0], [0.0, 10.99, 0.0], [0.0, 0.0, 33.599]], "sites_fractional": [["Si", 0.0184, 0.0129, 0.4082], ["Si", 0.2254, 0.212, 0.4102], ["Si", 0.035, 0.5312, 0.4106], ["Si", 0.2445, 0.7286, 0.4088], ["Si", 0.5155, 0.0184, 0.4074], ["Si", 0.7266, 0.2132, 0.4119], ["Si", 0.537, 0.5242, 0.4126], ["Si", 0.7389, 0.7299, 0.4093], ["Ge", 0.1265, 0.3708, 0.3719], ["Si", 0.3756, 0.1264, 0.3678], ["Ge", 0.1292, 0.8697, 0.3693], ["Si", 0.3864, 0.6204, 0.3703], ["Ge", 0.629, 0.3695, 0.3724], ["Si", 0.8758, 0.1231, 0.3695], ["Ge", 0.6248, 0.8705, 0.3696], ["Si", 0.8835, 0.6257, 0.3699], ["Si", 0.9978, 0.2514, 0.3285], ["Ge", 0.2523, 0.9991, 0.3269], ["Si", 1.0, 0.7506, 0.3274], ["Ge", 0.2544, 0.4973, 0.3287], ["Si", 0.4996, 0.2535, 0.3281], ["Ge", 0.7517, 0.9984, 0.3275], ["Si", 0.4989, 0.749, 0.3275], ["Ge", 0.7543, 0.4979, 0.3289], ["Si", 0.1236, 0.1264, 0.2862], ["Si", 0.3764, 0.3736, 0.2862], ["Si", 0.1236, 0.6264, 0.2862], ["Si", 0.3764, 0.8736, 0.2862], ["Si", 0.6236, 0.1264, 0.2862], ["Si", 0.8764, 0.3736, 0.2862], ["Si", 0.6236, 0.6264, 0.2862], ["Si", 0.8764, 0.8736, 0.2862], ["Si", 0.9986, 0.0014, 0.2462], ["Si", 0.2514, 0.2486, 0.2462], ["Si", 0.9986, 0.5014, 0.2462], ["Si", 0.2514, 0.7486, 0.2462], ["Si", 0.4986, 0.0014, 0.2462], ["Si", 0.7514, 0.2486, 0.2462], ["Si", 0.4986, 0.5014, 0.2462], ["Si", 0.7514, 0.7486, 0.2462], ["Ge", 0.1236, 0.3736, 0.2053], ["Si", 0.3764, 0.1264, 0.2053], ["Ge", 0.1236, 0.8736, 0.2053], ["Si", 0.3764, 0.6264, 0.2053], ["Ge", 0.6236, 0.3736, 0.2053], ["Si", 0.8764, 0.1264, 0.2053], ["Ge", 0.6236, 0.8736, 0.2053], ["Si", 0.8764, 0.6264, 0.2053], ["Si", 0.9986, 0.2486, 0.1635], ["Ge", 0.2514, 0.0014, 0.1635], ["Si", 0.9986, 0.7486, 0.1635], ["Ge", 0.2514, 0.5014, 0.1635], ["Si", 0.4986, 0.2486, 0.1635], ["Ge", 0.7514, 0.0014, 0.1635], ["Si", 0.4986, 0.7486, 0.1635], ["Ge", 0.7514, 0.5014, 0.1635], ["Si", 0.1236, 0.1264, 0.1227], ["Si", 0.3764, 0.3736, 0.1227], ["Si", 0.1236, 0.6264, 0.1227], ["Si", 0.3764, 0.8736, 0.1227], ["Si", 0.6236, 0.1264, 0.1227], ["Si", 0.8764, 0.3736, 0.1227], ["Si", 0.6236, 0.6264, 0.1227], ["Si", 0.8764, 0.8736, 0.1227], ["Si", 0.0015, 0.0012, 0.0847], ["Si", 0.2522, 0.2491, 0.0827], ["Si", 0.0023, 0.5021, 0.0807], ["Si", 0.2487, 0.7465, 0.0823], ["Si", 0.507, 0.9912, 0.0849], ["Si", 0.7467, 0.2545, 0.0846], ["Si", 0.5044, 0.5003, 0.0814], ["Si", 0.7552, 0.7491, 0.0832], ["Ge", 0.1264, 0.3712, 0.0392], ["Si", 0.3932, 0.1268, 0.0482], ["Ge", 0.1275, 0.8819, 0.0429], ["Si", 0.3754, 0.623, 0.0411], ["Ge", 0.6398, 0.3833, 0.0396], ["Si", 0.8701, 0.1273, 0.0483], ["Ge", 0.593, 0.8364, 0.042], ["Si", 0.8809, 0.6334, 0.0412], ["Si", 0.9919, 0.2379, 0.0051], ["Ge", 0.281, 0.9981, 0.0057], ["Si", 0.9744, 0.7915, 0.0033], ["Ge", 0.2938, 0.4616, 0.9954], ["Si", 0.5067, 0.2493, 0.0056], ["Ge", 0.7515, 0.9684, 0.0191], ["Si", 0.3939, 0.7526, 0.9868], ["Ge", 0.7251, 0.5519, 0.9971], ["O", 0.3458, 0.492, 0.9461], ["B", 0.6743, 0.9581, 0.7685], ["O", 0.3997, 0.4338, 0.814], ["B", 0.7875, 0.1581, 0.5656], ["B", 0.4909, 0.6763, 0.9188], ["O", 0.0795, 0.2054, 0.5627], ["O", 0.4787, 0.1543, 0.8247], ["O", 0.4662, 0.9562, 0.85], ["B", 0.5191, 0.4127, 0.8078], ["O", 0.3703, 0.6166, 0.7626], ["B", 0.2437, 0.3713, 0.7174], ["O", 0.1254, 0.5725, 0.9575], ["B", 0.2701, 0.9269, 0.7818], ["B", 0.8965, 0.8553, 0.4651], ["B", 0.486, 0.0766, 0.856], ["O", 0.5089, 0.5592, 0.9065], ["O", 0.8231, 0.912, 0.5589], ["O", 0.8644, 0.8845, 0.9932], ["O", 0.0442, 0.7671, 0.9613], ["O", 0.1396, 0.6314, 0.4231], ["B", 0.9825, 0.1384, 0.9049], ["B", 0.414, 0.6355, 0.6129], ["O", 0.3803, 0.7639, 0.6835], ["Si", 0.3041, 0.5082, 0.7853], ["O", 0.2482, 0.0497, 0.9562], ["O", 0.1293, 0.1031, 0.6848], ["O", 0.7469, 0.9581, 0.8022], ["B", 0.6515, 0.4858, 0.5565], ["B", 0.4914, 0.7121, 0.675], ["O", 0.0785, 0.1303, 0.9876], ["Si", 0.0103, 0.1732, 0.6039], ["B", 0.8367, 0.5037, 0.5385], ["O", 0.9549, 0.775, 0.5737], ["O", 0.5717, 0.9615, 0.5411], ["O", 0.6825, 0.1106, 0.5793], ["O", 0.5042, 0.7923, 0.7628], ["O", 0.843, 0.8633, 0.6311], ["Si", 0.269, 0.7707, 0.652], ["B", 0.2344, 0.4721, 0.5246], ["B", 0.3905, 0.7385, 0.777], ["B", 0.8556, 0.6156, 0.8205], ["O", 0.9559, 0.9488, 0.447], ["O", 0.8079, 0.4192, 0.51], ["B", 0.4488, 0.4643, 0.9241], ["O", 0.5875, 0.7287, 0.699], ["B", 0.5801, 0.0519, 0.5696], ["O", 0.9983, 0.896, 0.679], ["O", 0.4998, 0.3541, 0.6477], ["Si", 0.8503, 0.2854, 0.4952], ["O", 0.9835, 0.4744, 0.4518], ["Si", 0.4624, 0.1072, 0.7782], ["O", 0.0259, 0.9556, 0.8548], ["B", 0.1945, 0.1772, 0.5519], ["O", 0.9658, 0.567, 0.8291], ["Si", 0.5717, 0.2268, 0.9191], ["O", 0.2188, 0.9081, 0.6491], ["B", 0.5875, 0.795, 0.734], ["O", 0.598, 0.4081, 0.8394], ["O", 0.7145, 0.357, 0.6542], ["B", 0.3688, 0.0641, 0.5728], ["O", 0.7504, 0.5498, 0.8222], ["O", 0.7407, 0.5745, 0.5509], ["O", 0.6202, 0.1134, 0.4237], ["O", 0.6336, 0.7857, 0.8433], ["O", 0.2572, 0.7425, 0.9672], ["B", 0.9107, 0.4186, 0.9509], ["O", 0.1729, 0.9549, 0.8066], ["O", 0.0388, 0.0327, 0.616], ["O", 0.1411, 0.4572, 0.4987], ["O", 0.406, 0.8962, 0.9961], ["O", 0.465, 0.7713, 0.8959], ["O", 0.122, 0.1109, 0.4231], ["O", 0.4926, 0.3499, 0.9196], ["B", 0.9485, 0.5133, 0.5983], ["B", 0.1025, 0.8878, 0.831], ["O", 0.5679, 0.185, 0.9668], ["Si", 0.099, 0.6202, 0.8405], ["O", 0.936, 0.8199, 0.502], ["O", 0.9109, 0.3131, 0.9735], ["O", 0.4435, 0.8334, 0.5011], ["B", 0.3108, 0.2444, 0.4902], ["O", 0.1181, 0.5888, 0.8882], ["B", 0.7446, 0.4136, 0.6198], ["O", 0.4023, 0.7362, 0.8216], ["O", 0.2963, 0.3839, 0.6276], ["O", 0.9456, 0.6942, 0.6587], ["O", 0.7849, 0.2596, 0.4532], ["O", 0.9208, 0.2267, 0.8858], ["O", 0.5685, 0.396, 0.7706], ["B", 0.0427, 0.4083, 0.4812], ["O", 0.0004, 0.4363, 0.9232], ["O", 0.6879, 0.8693, 0.7403], ["O", 0.2354, 0.4167, 0.7546], ["O", 0.4927, 0.4642, 0.454], ["O", 0.8218, 0.5009, 0.9563], ["O", 0.3457, 0.0234, 0.7732], ["O", 0.5897, 0.0469, 0.7644], ["B", 0.907, 0.8342, 0.5403], ["O", 0.3823, 0.3257, 0.9996], ["O", 0.3291, 0.727, 0.6098], ["O", 0.5623, 0.4698, 0.5296], ["O", 0.0991, 0.1612, 0.9182], ["B", 0.6024, 0.3388, 0.6704], ["O", 0.3374, 0.5247, 0.5094], ["O", 0.1474, 0.3094, 0.7019], ["O", 0.8036, 0.7915, 0.4482], ["O", 0.8071, 0.1816, 0.5259], ["O", 0.3127, 0.7833, 0.4481], ["B", 0.5348, 0.3125, 0.7427], ["O", 0.4993, 0.698, 0.9595], ["Si", 0.49, 0.8105, 0.8496], ["O", 0.2723, 0.1369, 0.581], ["O", 0.8681, 0.1928, 0.5945], ["O", 0.2861, 0.8146, 0.768], ["B", 0.399, 0.8574, 0.4642], ["O", 0.2278, 0.1844, 0.5125], ["O", 0.1086, 0.7652, 0.8369], ["B", 0.1464, 0.6953, 0.9603], ["B", 0.4593, 0.9215, 0.5294], ["B", 0.8075, 0.2769, 0.8829], ["B", 0.31, 0.4486, 0.5933], ["O", 0.3563, 0.9717, 0.5456], ["B", 0.7165, 0.443, 0.8395], ["B", 0.0791, 0.531, 0.9207], ["O", 0.8476, 0.7367, 0.8113], ["Si", 0.4546, 0.4408, 0.4997], ["B", 0.1111, 0.2243, 0.6755], ["O", 0.3497, 0.3887, 0.6962], ["O", 0.2937, 0.2586, 0.4501], ["B", 0.928, 0.9503, 0.8792], ["O", 0.5053, 0.6421, 0.6407], ["O", 0.447, 0.2275, 0.7513], ["O", 0.6015, 0.3069, 0.709], ["O", 0.997, 0.2961, 0.4904], ["O", 0.9303, 0.0267, 0.9119], ["O", 0.8263, 0.8843, 0.8725], ["B", 0.0528, 0.6405, 0.6466], ["O", 0.0495, 0.2571, 0.6415], ["O", 0.1991, 0.5494, 0.8163], ["O", 0.411, 0.2996, 0.5069], ["O", 0.4005, 0.5339, 0.5903], ["O", 0.2299, 0.4274, 0.5626], ["Si", 0.7629, 0.8408, 0.8309], ["O", 0.8019, 0.3745, 0.8586], ["O", 0.1611, 0.6765, 0.663], ["O", 0.6644, 0.4089, 0.5881], ["O", 0.5107, 0.1196, 0.8937], ["Si", 0.0967, 0.9855, 0.6578], ["B", 0.3821, 0.3744, 0.6574], ["B", 0.8688, 0.8516, 0.5925], ["O", 0.4778, 0.0867, 0.5904], ["B", 0.1433, 0.1125, 0.9522], ["O", 0.9468, 0.5059, 0.5572], ["O", 0.0506, 0.5555, 0.6172], ["O", 0.8543, 0.4714, 0.6204], ["B", 0.9277, 0.8163, 0.658], ["O", 0.4425, 0.9589, 0.4448], ["O", 0.639, 0.6285, 0.4246], ["O", 0.7138, 0.2403, 0.9073]]}, "structure_after_r2scan": {"lattice_angstrom": [[10.99, 0.0, 0.0], [0.0, 10.99, 0.0], [0.0, 0.0, 33.599]], "sites_fractional": [["Si", 0.0175, 0.0182, 0.4069], ["Si", 0.2269, 0.2151, 0.4079], ["Si", 0.0265, 0.5337, 0.4059], ["Si", 0.2374, 0.7296, 0.4061], ["Si", 0.5109, 0.0177, 0.405], ["Si", 0.7171, 0.2188, 0.4093], ["Si", 0.532, 0.5308, 0.4107], ["Si", 0.7385, 0.7323, 0.4059], ["Ge", 0.1248, 0.3725, 0.3709], ["Si", 0.3732, 0.1267, 0.366], ["Ge", 0.1242, 0.873, 0.3681], ["Si", 0.3831, 0.6246, 0.3689], ["Ge", 0.621, 0.3731, 0.3709], ["Si", 0.8732, 0.1282, 0.3698], ["Ge", 0.6226, 0.8724, 0.368], ["Si", 0.8797, 0.6288, 0.3663], ["Si", 0.9974, 0.2513, 0.3279], ["Ge", 0.251, 0.9987, 0.3258], ["Si", 0.9999, 0.752, 0.3257], ["Ge", 0.2541, 0.4981, 0.3279], ["Si", 0.4978, 0.2527, 0.3268], ["Ge", 0.7526, 0.0006, 0.3271], ["Si", 0.4984, 0.7495, 0.3264], ["Ge", 0.7513, 0.4975, 0.3275], ["Si", 0.1236, 0.1264, 0.2862], ["Si", 0.3764, 0.3736, 0.2862], ["Si", 0.1236, 0.6264, 0.2862], ["Si", 0.3764, 0.8736, 0.2862], ["Si", 0.6236, 0.1264, 0.2862], ["Si", 0.8764, 0.3736, 0.2862], ["Si", 0.6236, 0.6264, 0.2862], ["Si", 0.8764, 0.8736, 0.2862], ["Si", 0.9986, 0.0014, 0.2462], ["Si", 0.2514, 0.2486, 0.2462], ["Si", 0.9986, 0.5014, 0.2462], ["Si", 0.2514, 0.7486, 0.2462], ["Si", 0.4986, 0.0014, 0.2462], ["Si", 0.7514, 0.2486, 0.2462], ["Si", 0.4986, 0.5014, 0.2462], ["Si", 0.7514, 0.7486, 0.2462], ["Ge", 0.1236, 0.3736, 0.2053], ["Si", 0.3764, 0.1264, 0.2053], ["Ge", 0.1236, 0.8736, 0.2053], ["Si", 0.3764, 0.6264, 0.2053], ["Ge", 0.6236, 0.3736, 0.2053], ["Si", 0.8764, 0.1264, 0.2053], ["Ge", 0.6236, 0.8736, 0.2053], ["Si", 0.8764, 0.6264, 0.2053], ["Si", 0.9986, 0.2486, 0.1635], ["Ge", 0.2514, 0.0014, 0.1635], ["Si", 0.9986, 0.7486, 0.1635], ["Ge", 0.2514, 0.5014, 0.1635], ["Si", 0.4986, 0.2486, 0.1635], ["Ge", 0.7514, 0.0014, 0.1635], ["Si", 0.4986, 0.7486, 0.1635], ["Ge", 0.7514, 0.5014, 0.1635], ["Si", 0.1236, 0.1264, 0.1227], ["Si", 0.3764, 0.3736, 0.1227], ["Si", 0.1236, 0.6264, 0.1227], ["Si", 0.3764, 0.8736, 0.1227], ["Si", 0.6236, 0.1264, 0.1227], ["Si", 0.8764, 0.3736, 0.1227], ["Si", 0.6236, 0.6264, 0.1227], ["Si", 0.8764, 0.8736, 0.1227], ["Si", 0.0034, 0.9992, 0.0844], ["Si", 0.2519, 0.2467, 0.0815], ["Si", 0.0044, 0.4976, 0.0806], ["Si", 0.2483, 0.7453, 0.0818], ["Si", 0.5056, 0.9892, 0.0835], ["Si", 0.7506, 0.251, 0.085], ["Si", 0.5004, 0.5018, 0.081], ["Si", 0.7518, 0.7532, 0.0828], ["Ge", 0.12, 0.3629, 0.0371], ["Si", 0.3839, 0.1157, 0.0453], ["Ge", 0.1268, 0.8789, 0.0412], ["Si", 0.3668, 0.6181, 0.0396], ["Ge", 0.625, 0.3668, 0.0408], ["Si", 0.8677, 0.1202, 0.0477], ["Ge", 0.5861, 0.8314, 0.0396], ["Si", 0.8868, 0.6407, 0.0426], ["Si", 0.9862, 0.2269, 0.0037], ["Ge", 0.2785, 0.9858, 0.9999], ["Si", 0.9729, 0.793, 0.001], ["Ge", 0.2815, 0.4548, 0.9932], ["Si", 0.4952, 0.2381, 0.0032], ["Ge", 0.7498, 0.9584, 0.0206], ["Si", 0.3829, 0.735, 0.9828], ["Ge", 0.7583, 0.507, 0.0078], ["O", 0.3099, 0.4646, 0.9406], ["B", 0.6344, 0.9344, 0.7678], ["O", 0.3758, 0.421, 0.8083], ["B", 0.7645, 0.1629, 0.5609], ["B", 0.4678, 0.6406, 0.917], ["O", 0.0582, 0.2195, 0.5572], ["O", 0.4504, 0.124, 0.8252], ["O", 0.4485, 0.924, 0.8498], ["B", 0.4913, 0.3949, 0.7976], ["O", 0.333, 0.6053, 0.759], ["B", 0.1953, 0.3891, 0.7142], ["O", 0.0985, 0.5621, 0.9549], ["B", 0.2309, 0.9114, 0.7814], ["B", 0.8953, 0.8589, 0.4627], ["B", 0.4664, 0.0445, 0.8558], ["O", 0.4845, 0.5233, 0.9044], ["O", 0.8146, 0.9348, 0.5523], ["O", 0.8617, 0.8835, 0.9909], ["O", 0.0371, 0.764, 0.9586], ["O", 0.1321, 0.6316, 0.4194], ["B", 0.9439, 0.11, 0.9015], ["B", 0.3524, 0.6755, 0.6112], ["O", 0.3401, 0.7838, 0.686], ["Si", 0.2724, 0.4975, 0.7837], ["O", 0.2295, 0.0269, 0.9506], ["O", 0.0736, 0.147, 0.6842], ["O", 0.699, 0.9264, 0.8027], ["B", 0.6246, 0.5141, 0.5558], ["B", 0.4404, 0.7169, 0.6753], ["O", 0.0717, 0.1251, 0.9833], ["Si", 0.987, 0.1929, 0.5983], ["B", 0.8177, 0.5049, 0.5416], ["O", 0.9309, 0.7908, 0.5729], ["O", 0.5466, 0.9608, 0.5435], ["O", 0.6608, 0.1173, 0.5762], ["O", 0.466, 0.7803, 0.7624], ["O", 0.8118, 0.8987, 0.6253], ["Si", 0.2267, 0.8075, 0.6565], ["B", 0.2045, 0.4828, 0.5186], ["B", 0.3515, 0.7248, 0.7757], ["B", 0.8286, 0.5895, 0.8128], ["O", 0.9577, 0.9529, 0.4459], ["O", 0.793, 0.422, 0.5121], ["B", 0.4135, 0.4316, 0.9193], ["O", 0.5403, 0.7121, 0.6981], ["B", 0.5571, 0.058, 0.5695], ["O", 0.9514, 0.935, 0.6776], ["O", 0.4505, 0.3823, 0.6427], ["Si", 0.8279, 0.2915, 0.493], ["O", 0.9595, 0.4779, 0.445], ["Si", 0.4294, 0.0854, 0.7783], ["O", 0.9703, 0.9392, 0.8477], ["B", 0.1763, 0.2034, 0.5476], ["O", 0.9399, 0.5479, 0.8237], ["Si", 0.5456, 0.2071, 0.9151], ["O", 0.1831, 0.9469, 0.6589], ["B", 0.548, 0.7777, 0.7332], ["O", 0.5772, 0.3747, 0.8266], ["O", 0.6622, 0.3658, 0.653], ["B", 0.3487, 0.0902, 0.5691], ["O", 0.7295, 0.5153, 0.8093], ["O", 0.7254, 0.5868, 0.5489], ["O", 0.6157, 0.1136, 0.4202], ["O", 0.5979, 0.7381, 0.8402], ["O", 0.2474, 0.7184, 0.9631], ["B", 0.8965, 0.4038, 0.9499], ["O", 0.1297, 0.9432, 0.8037], ["O", 0.021, 0.057, 0.6138], ["O", 0.1121, 0.4652, 0.4925], ["O", 0.3994, 0.8809, 0.9875], ["O", 0.4318, 0.7334, 0.8944], ["O", 0.1242, 0.1138, 0.4209], ["O", 0.4457, 0.3143, 0.912], ["B", 0.9102, 0.5238, 0.6049], ["B", 0.0569, 0.8745, 0.8271], ["O", 0.5527, 0.1782, 0.9636], ["Si", 0.0673, 0.6082, 0.8379], ["O", 0.9277, 0.8224, 0.5002], ["O", 0.8982, 0.3006, 0.9731], ["O", 0.4157, 0.845, 0.5012], ["B", 0.306, 0.2609, 0.4877], ["O", 0.0819, 0.5834, 0.8859], ["B", 0.6993, 0.433, 0.6214], ["O", 0.3623, 0.7159, 0.82], ["O", 0.2503, 0.4324, 0.6249], ["O", 0.9009, 0.731, 0.6579], ["O", 0.7578, 0.2774, 0.4511], ["O", 0.892, 0.2099, 0.8856], ["O", 0.5267, 0.3828, 0.7583], ["B", 0.0162, 0.4128, 0.4751], ["O", 0.9779, 0.4222, 0.9204], ["O", 0.6504, 0.8491, 0.7382], ["O", 0.1951, 0.4113, 0.7534], ["O", 0.4833, 0.4807, 0.4528], ["O", 0.8098, 0.4902, 0.9582], ["O", 0.3111, 0.0041, 0.7739], ["O", 0.5554, 0.0276, 0.7621], ["B", 0.8955, 0.8467, 0.5375], ["O", 0.3883, 0.3341, 0.9971], ["O", 0.2812, 0.7782, 0.612], ["O", 0.5322, 0.5104, 0.5293], ["O", 0.0643, 0.1136, 0.913], ["B", 0.5462, 0.3406, 0.665], ["O", 0.3079, 0.5314, 0.5023], ["O", 0.0898, 0.3578, 0.6953], ["O", 0.8054, 0.7963, 0.4437], ["O", 0.7819, 0.1819, 0.5209], ["O", 0.3019, 0.7873, 0.4453], ["B", 0.4868, 0.2883, 0.7354], ["O", 0.4862, 0.6651, 0.9573], ["Si", 0.4579, 0.7771, 0.8486], ["O", 0.2564, 0.1684, 0.5766], ["O", 0.8452, 0.2048, 0.5883], ["O", 0.2455, 0.799, 0.7673], ["B", 0.3849, 0.8626, 0.4626], ["O", 0.211, 0.2152, 0.5084], ["O", 0.0691, 0.7528, 0.8334], ["B", 0.132, 0.6826, 0.9573], ["B", 0.4339, 0.9351, 0.5285], ["B", 0.7806, 0.2616, 0.8782], ["B", 0.261, 0.488, 0.589], ["O", 0.3352, 0.0038, 0.5396], ["B", 0.695, 0.4107, 0.8279], ["B", 0.0522, 0.5216, 0.9185], ["O", 0.8121, 0.7111, 0.8058], ["Si", 0.4361, 0.4609, 0.498], ["B", 0.0598, 0.2652, 0.671], ["O", 0.3025, 0.397, 0.693], ["O", 0.3018, 0.2601, 0.4469], ["B", 0.8789, 0.9251, 0.8746], ["O", 0.4407, 0.6553, 0.6391], ["O", 0.4088, 0.2051, 0.7518], ["O", 0.5291, 0.2721, 0.6979], ["O", 0.9727, 0.2995, 0.4839], ["O", 0.8775, 0.0048, 0.9061], ["O", 0.7859, 0.8453, 0.8705], ["B", 0.0085, 0.6719, 0.6494], ["O", 0.0154, 0.2887, 0.6336], ["O", 0.1751, 0.5376, 0.8172], ["O", 0.4043, 0.3169, 0.5054], ["O", 0.3285, 0.5902, 0.5828], ["O", 0.1958, 0.4441, 0.557], ["Si", 0.723, 0.8041, 0.8286], ["O", 0.7793, 0.345, 0.8488], ["O", 0.1165, 0.7135, 0.6642], ["O", 0.625, 0.4396, 0.5882], ["O", 0.5011, 0.0862, 0.8928], ["Si", 0.0572, 0.022, 0.6596], ["B", 0.3338, 0.4038, 0.6538], ["B", 0.8468, 0.8768, 0.5881], ["O", 0.4558, 0.1018, 0.5888], ["B", 0.122, 0.0876, 0.9473], ["O", 0.9197, 0.501, 0.5643], ["O", 0.007, 0.5757, 0.624], ["O", 0.8095, 0.4893, 0.6253], ["B", 0.8865, 0.8533, 0.6557], ["O", 0.439, 0.9571, 0.4424], ["O", 0.6392, 0.6307, 0.421], ["O", 0.6836, 0.2405, 0.903]]}, "definitions": "The barrier for holes is the channel's valence edge less the insulator's, and that for electrons is the insulator's conduction edge less the channel's. By our own rule, the glass's valence edge passes over one filled level for every 20 anions, which in oxides usually puts it 0.2 to 0.7 eV under the highest, and with nitrogen can put it further. Its conduction edge passes over up to as many empty levels that are spread over fewer than ten atoms.", "run_times": ["r²SCAN and HSE06 on the channel's crystal in our DFT code (8 atoms): 120 s on 16 vCPUs (Intel Xeon).", "melt, quench and vibrations of the glass with PET-MAD, 6 runs (130 atoms): 3,027 to 3,882 s each on 4 vCPUs (AMD EPYC).", "r²SCAN relaxation of the glass in our DFT code, 6 runs (130 atoms): 197 to 810 s each on 16 vCPUs (AMD EPYC, Intel Xeon).", "levels of the glass in our DFT code, once with HSE06 and twice with dielectric-dependent PBE0, 6 runs (130 atoms): 247 to 446 s each on 16 vCPUs (AMD EPYC).", "melt and quench of the insulator on the channel with PET-MAD, 10 runs (247 atoms): 653 to 1,836 s each on 16 vCPUs (AMD EPYC, Intel Xeon).", "r²SCAN relaxation of the stack in our DFT code, 10 runs (247 atoms): 145 to 438 s each on 16 vCPUs (AMD EPYC, Intel Xeon)."]}